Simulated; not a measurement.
{"material": "YAs on Si(001)", "family": "metallic compounds on silicon and germanium", "design": {"semiconductor": "Si", "face": "(001)", "contact": "YAs"}, "name": "YAs on Si(001)", "semiconductor": "Si", "semiconductor_face": "(001)", "contact": "YAs", "contact_structure": "rock salt", "contact_space_group": "Fm-3m", "spin": "none, so any magnetic order is left out", "terminating_element": null, "segregated_element": null, "method": "Periodic cells of alternating semiconductor and contact, each with two interfaces and its own orientation of the contact, which takes the strain. The learned potential PET-MAD chose each cell's endings and arrangement. Our DFT code then relaxed all but the semiconductor's middle in r²SCAN (PAW, 480 eV). A barrier joins r²SCAN's Fermi level to the bulk's HSE06 band edges through the electrostatic potential in that middle, with spin–orbit coupling in the valence edge. It and the interface energy are means of the cell's two interfaces. The interface energy is against the bulk semiconductor and the strained contact, whose strain energy is the learned potential's, at the chemical potentials given, and against the pure element for any added atoms. A relaxation has settled once its forces are under 0.12 eV/Å and the next step promises under 0.03 eV, or once they are under 0.35 eV/Å and two steps have gained under 0.03 eV.", "check_against_measurements": {"summary": "This method failed its comparison with measurements on such contacts. Against published barriers of 12 compound contacts on Si and Ge, half of them sputtered nitrides and most with one reading, it was 0.30 eV off (root mean square). The difference between two contacts was 0.36 eV off, which is worse than the 0.26 eV of predicting none, and had the right sign in only 7 of 18 pairs that differ by 0.2 eV or more. Three of the nitrides, including the worst miss, had an amorphous layer at the interface, which the calculation lacks, but it fails without them too. SiGe and interface energies are unchecked. So these values are this method's, and aren't known to be a real contact's.", "properties": {}}, "notes": ["arsenic's chemical potential is against its layers as r²SCAN relaxed them, which lie much further apart than in grey arsenic", "every interface is clean and at 0 K; the search lets the outer 3 to 4 Å of each crystal mix, which for a reactive metal can take up most or all of the contact, as that may be only 11 Å thick", "the search is short and can miss the lowest arrangement, and the barriers have no image lowering or band bending", "the k-mesh is shifted to leave out the zone's centre, so states at a band's very edge aren't sampled; a negative barrier means that the Fermi level lies in the band, and its size is rough", "VASP supplied the band edges' small steps from the k-mesh to the true extrema, and the spin–orbit shift"], "caution": "Some of these results are doubtful; see the notes after them.", "electron_barrier_eV": 0.22, "hole_barrier_eV": 0.9, "hse06_band_gap_eV": 1.12, "interface_energy_J_per_m2": 1.23, "values_are": "means over the cells", "cells_without_a_result": 0, "barrier_standard_error_eV": 0.1, "barrier_standard_error_is": "from the 0.14 eV by which such a contact's cells usually scatter", "chemical_potentials_against_the_elements_eV": {"Si": 0.0, "Y": -1.83, "As": -1.83}, "cells": [{"contact_face": "(110)", "contact_strains_percent": [-0.9, -6.6], "area_angstrom2": 88.8, "formula": "As22Si112Y28", "electron_barrier_eV": 0.31, "hole_barrier_eV": 0.81, "interface_energy_J_per_m2": 1.15, "rough_electron_barriers_at_the_semiconductors_upper_and_lower_faces_from_the_field_in_its_middle_eV": [0.37, 0.25], "k_mesh": [4, 2, 1], "largest_force_eV_per_angstrom": 0.049, "relaxation_settled": true, "thickest_mixed_layer_angstrom": 0.0, "contact_atoms": 50, "contact_atoms_over_3.6_angstrom_from_the_semiconductors": 32, "structure_from_the_learned_potential": {"lattice_angstrom": [[7.693, 0.0, 0.0], [0.0, 11.539, 0.0], [1.916, -2.908, 38.93]], "species": ["Y", "Y", "As", "As", "As", "As", "Y", "Y", "Y", "Y", "Y", "Y", "Si", "Si", "Si", "Si", "Si", "Si", "Si", "Si", "Si", "Si", "Si", "Si", "Si", "Si", "Si", "Si", "Si", "Si", "Si", "Si", "Si", "Si", "Si", "Si", "Si", "Si", "Si", "Si", "Si", "Si", "Si", "Si", "Si", "Si", "Si", "Si", "Si", "Si", "Si", "Si", "Si", "Si", "Si", "Si", "Si", "Si", "Si", "Si", "Si", "Si", "Si", "Si", "Si", "Si", "Si", "Si", "Si", "Si", "Si", "Si", "Si", "Si", "Si", "Si", "Si", "Si", "Si", "Si", "Si", "Si", "Si", "Si", "Si", "Si", "Si", "Si", "Si", "Si", "Si", "Si", "Si", "Si", "Si", "Si", "Si", "Si", "Si", "Si", "Si", "Si", "Si", "Si", "Si", "Si", "Si", "Si", "Si", "Si", "Si", "Si", "Si", "Si", "Si", "Si", "Si", "Si", "Si", "Si", "Si", "Si", "Si", "Si", "Y", "Y", "As", "As", "Y", "Y", "As", "As", "Y", "Y", "Y", "Y", "As", "As", "Y", "Y", "Y", "Y", "As", "As", "As", "As", "Y", "Y", "Y", "Y", "As", "As", "As", "As", "Y", "Y", "Y", "Y", "As", "As", "As", "As"], "cartesian_positions_angstrom": [[1.922, 0.002, -16.205], [5.77, 0.002, -16.205], [1.925, 8.704, -16.08], [5.772, 8.704, -16.08], [5.772, 2.852, -16.007], [1.924, 2.853, -16.007], [1.919, 5.786, -15.828], [5.766, 5.786, -15.827], [7.696, 2.408, -13.916], [3.849, 2.409, -13.916], [7.694, 9.123, -13.966], [3.848, 9.123, -13.966], [5.777, -0.011, -13.204], [1.93, -0.011, -13.205], [5.776, 7.004, -12.852], [1.93, 7.004, -12.852], [5.777, 4.538, -12.831], [1.93, 4.538, -12.832], [3.856, 11.537, -11.752], [0.01, 11.537, -11.751], [7.7, 7.518, -11.49], [3.853, 7.518, -11.491], [7.702, 4.036, -11.471], [3.854, 4.037, -11.472], [3.853, 9.612, -10.324], [7.698, 9.612, -10.323], [7.694, 1.932, -10.326], [3.852, 1.932, -10.327], [7.695, 5.782, -9.957], [3.849, 5.782, -9.957], [1.929, 9.619, -8.931], [5.775, 9.618, -8.93], [5.772, 1.928, -8.932], [1.927, 1.931, -8.938], [5.772, 5.775, -8.669], [1.926, 5.773, -8.671], [1.925, 11.547, -7.552], [5.773, 11.543, -7.546], [5.772, 7.756, -7.449], [1.925, 7.755, -7.452], [5.771, 3.79, -7.451], [1.924, 3.789, -7.452], [3.846, 0.0, -6.16], [3.847, 3.823, -6.105], [3.847, 7.717, -6.104], [0.005, 0.0, -6.159], [0.002, 3.823, -6.104], [0.003, 7.717, -6.103], [3.846, 1.923, -4.76], [3.846, 5.77, -4.76], [3.846, 9.616, -4.76], [0.0, 1.923, -4.76], [0.0, 5.77, -4.76], [0.0, 9.616, -4.76], [5.77, 9.616, -3.4], [5.77, 1.923, -3.4], [5.77, 5.77, -3.4], [1.923, 9.616, -3.4], [1.923, 1.923, -3.4], [1.923, 5.77, -3.4], [5.77, 11.539, -2.04], [5.77, 3.846, -2.04], [5.77, 7.693, -2.04], [1.923, 11.539, -2.04], [1.923, 3.846, -2.04], [1.923, 7.693, -2.04], [0.0, 7.693, -0.68], [0.0, 0.0, -0.68], [0.0, 3.846, -0.68], [3.846, 7.693, -0.68], [3.846, 0.0, -0.68], [3.846, 3.846, -0.68], [0.0, 9.616, 0.68], [0.0, 1.923, 0.68], [0.0, 5.77, 0.68], [3.846, 9.616, 0.68], [3.846, 1.923, 0.68], [3.846, 5.77, 0.68], [1.923, 5.77, 2.04], [1.923, 9.616, 2.04], [1.923, 1.923, 2.04], [5.77, 5.77, 2.04], [5.77, 9.616, 2.04], [5.77, 1.923, 2.04], [1.923, 7.693, 3.4], [1.923, 11.539, 3.4], [1.923, 3.846, 3.4], [5.77, 7.693, 3.4], [5.77, 11.539, 3.4], [5.77, 3.846, 3.4], [3.846, 3.846, 4.76], [3.846, 7.693, 4.76], [3.846, 0.0, 4.76], [0.0, 3.846, 4.76], [0.0, 7.693, 4.76], [0.0, 0.0, 4.76], [3.826, 5.768, 6.078], [3.84, 9.617, 6.147], [3.839, 1.921, 6.145], [7.712, 5.768, 6.078], [7.694, 9.617, 6.148], [7.693, 1.921, 6.145], [5.769, 5.763, 7.354], [1.922, 5.764, 7.456], [5.765, 1.936, 7.508], [5.767, 9.594, 7.51], [1.919, 1.937, 7.535], [1.921, 9.593, 7.54], [5.766, 3.928, 8.773], [5.772, 7.596, 8.771], [5.765, 11.538, 8.862], [1.918, 11.538, 8.902], [1.92, 3.894, 8.874], [1.925, 7.63, 8.877], [3.858, 11.54, 10.253], [7.671, 11.542, 10.253], [3.9, 4.02, 10.202], [7.631, 4.02, 10.202], [3.911, 7.5, 10.204], [7.632, 7.5, 10.205], [4.091, 2.108, 11.526], [7.438, 2.109, 11.526], [7.43, 9.432, 11.496], [4.1, 9.43, 11.499], [5.762, 5.744, 11.872], [1.917, 5.758, 11.934], [1.919, 2.835, 12.412], [1.917, 8.696, 12.359], [1.914, 11.535, 12.604], [5.762, 11.538, 12.66], [7.653, 5.748, 14.187], [3.876, 5.751, 14.188], [3.814, 2.845, 14.594], [0.017, 2.844, 14.595], [3.818, 8.669, 14.514], [0.014, 8.664, 14.513], [3.818, 11.532, 14.663], [0.014, 11.529, 14.663], [5.763, 11.538, 16.691], [5.763, 5.75, 16.437], [1.917, 11.534, 16.715], [1.917, 5.749, 16.44], [1.917, 8.629, 16.553], [1.917, 2.886, 16.663], [5.763, 8.635, 16.55], [5.763, 2.886, 16.66], [3.841, 8.632, 18.646], [3.841, 2.89, 18.811], [7.686, 8.632, 18.646], [7.685, 2.889, 18.811], [7.689, 5.753, 18.601], [7.683, 11.541, 18.769], [3.839, 5.753, 18.601], [3.843, 11.541, 18.769], [1.917, 5.759, 20.76], [1.916, 11.53, 20.863], [5.763, 5.759, 20.759], [5.763, 11.53, 20.865], [5.762, 2.881, 21.004], [5.763, 8.641, 20.716], [1.916, 2.881, 21.004], [1.916, 8.641, 20.716]]}, "structure_relaxed_in_r2scan": {"lattice_angstrom": [[7.693, 0.0, 0.0], [0.0, 11.539, 0.0], [1.912, -2.902, 38.956]], "species": ["Y", "Y", "As", "As", "As", "As", "Y", "Y", "Y", "Y", "Y", "Y", "Si", "Si", "Si", "Si", "Si", "Si", "Si", "Si", "Si", "Si", "Si", "Si", "Si", "Si", "Si", "Si", "Si", "Si", "Si", "Si", "Si", "Si", "Si", "Si", "Si", "Si", "Si", "Si", "Si", "Si", "Si", "Si", "Si", "Si", "Si", "Si", "Si", "Si", "Si", "Si", "Si", "Si", "Si", "Si", "Si", "Si", "Si", "Si", "Si", "Si", "Si", "Si", "Si", "Si", "Si", "Si", "Si", "Si", "Si", "Si", "Si", "Si", "Si", "Si", "Si", "Si", "Si", "Si", "Si", "Si", "Si", "Si", "Si", "Si", "Si", "Si", "Si", "Si", "Si", "Si", "Si", "Si", "Si", "Si", "Si", "Si", "Si", "Si", "Si", "Si", "Si", "Si", "Si", "Si", "Si", "Si", "Si", "Si", "Si", "Si", "Si", "Si", "Si", "Si", "Si", "Si", "Si", "Si", "Si", "Si", "Si", "Si", "Y", "Y", "As", "As", "Y", "Y", "As", "As", "Y", "Y", "Y", "Y", "As", "As", "Y", "Y", "Y", "Y", "As", "As", "As", "As", "Y", "Y", "Y", "Y", "As", "As", "As", "As", "Y", "Y", "Y", "Y", "As", "As", "As", "As"], "cartesian_positions_angstrom": [[1.93, -0.005, -16.236], [5.773, -0.005, -16.236], [1.929, 8.703, -16.08], [5.775, 8.703, -16.08], [5.778, 2.836, -16.015], [1.925, 2.836, -16.015], [1.936, 5.784, -15.836], [5.778, 5.784, -15.836], [7.697, 2.383, -13.947], [3.851, 2.38, -13.95], [7.698, 9.135, -13.991], [3.851, 9.132, -13.997], [5.772, -0.016, -13.229], [1.927, -0.016, -13.229], [5.769, 6.968, -12.871], [1.926, 6.968, -12.871], [5.77, 4.574, -12.861], [1.924, 4.574, -12.861], [3.849, 11.534, -11.734], [0.002, 11.535, -11.735], [7.694, 7.527, -11.499], [3.848, 7.526, -11.497], [7.694, 4.028, -11.486], [3.848, 4.027, -11.488], [3.849, 9.611, -10.312], [7.695, 9.612, -10.312], [7.694, 1.932, -10.319], [3.848, 1.931, -10.32], [7.694, 5.78, -9.981], [3.848, 5.778, -9.98], [1.925, 9.615, -8.928], [5.772, 9.615, -8.928], [5.771, 1.927, -8.934], [1.925, 1.928, -8.936], [5.771, 5.775, -8.684], [1.924, 5.774, -8.684], [1.924, 11.543, -7.548], [5.77, 11.542, -7.547], [5.771, 7.753, -7.454], [1.924, 7.753, -7.454], [5.771, 3.79, -7.459], [1.924, 3.79, -7.459], [3.846, 0.001, -6.157], [3.847, 3.825, -6.108], [3.847, 7.715, -6.105], [0.001, 0.001, -6.157], [0.001, 3.825, -6.108], [0.001, 7.715, -6.105], [3.846, 1.923, -4.76], [3.846, 5.77, -4.76], [3.846, 9.616, -4.76], [0.0, 1.923, -4.76], [0.0, 5.77, -4.76], [0.0, 9.616, -4.76], [5.77, 9.616, -3.4], [5.77, 1.923, -3.4], [5.77, 5.77, -3.4], [1.923, 9.616, -3.4], [1.923, 1.923, -3.4], [1.923, 5.77, -3.4], [5.77, 11.539, -2.04], [5.77, 3.846, -2.04], [5.77, 7.693, -2.04], [1.923, 11.539, -2.04], [1.923, 3.846, -2.04], [1.923, 7.693, -2.04], [0.0, 7.693, -0.68], [0.0, 0.0, -0.68], [0.0, 3.846, -0.68], [3.846, 7.693, -0.68], [3.846, 0.0, -0.68], [3.846, 3.846, -0.68], [0.0, 9.616, 0.68], [0.0, 1.923, 0.68], [0.0, 5.77, 0.68], [3.846, 9.616, 0.68], [3.846, 1.923, 0.68], [3.846, 5.77, 0.68], [1.923, 5.77, 2.04], [1.923, 9.616, 2.04], [1.923, 1.923, 2.04], [5.77, 5.77, 2.04], [5.77, 9.616, 2.04], [5.77, 1.923, 2.04], [1.923, 7.693, 3.4], [1.923, 11.539, 3.4], [1.923, 3.846, 3.4], [5.77, 7.693, 3.4], [5.77, 11.539, 3.4], [5.77, 3.846, 3.4], [3.846, 3.846, 4.76], [3.846, 7.693, 4.76], [3.846, 0.0, 4.76], [0.0, 3.846, 4.76], [0.0, 7.693, 4.76], [0.0, 0.0, 4.76], [3.824, 5.769, 6.086], [3.839, 9.62, 6.142], [3.84, 1.92, 6.139], [7.714, 5.769, 6.086], [7.698, 9.62, 6.142], [7.697, 1.92, 6.139], [5.769, 5.765, 7.362], [1.922, 5.767, 7.474], [5.768, 1.943, 7.5], [5.768, 9.595, 7.502], [1.922, 1.952, 7.531], [1.922, 9.58, 7.54], [5.768, 3.923, 8.771], [5.769, 7.61, 8.764], [5.768, 11.543, 8.873], [1.922, 11.541, 8.881], [1.922, 3.892, 8.89], [1.922, 7.635, 8.899], [3.847, 11.547, 10.263], [7.689, 11.548, 10.262], [3.903, 4.021, 10.205], [7.633, 4.021, 10.206], [3.914, 7.505, 10.207], [7.623, 7.505, 10.208], [4.094, 2.121, 11.547], [7.44, 2.12, 11.546], [7.432, 9.429, 11.516], [4.103, 9.428, 11.517], [5.766, 5.739, 11.877], [1.919, 5.762, 11.99], [1.92, 2.82, 12.453], [1.92, 8.72, 12.401], [1.919, 11.537, 12.605], [5.766, 11.539, 12.681], [7.644, 5.746, 14.186], [3.887, 5.746, 14.186], [3.812, 2.841, 14.611], [0.026, 2.841, 14.61], [3.814, 8.669, 14.537], [0.024, 8.669, 14.536], [3.823, 11.532, 14.653], [0.016, 11.531, 14.654], [5.765, 11.535, 16.716], [5.765, 5.754, 16.484], [1.919, 11.532, 16.737], [1.918, 5.753, 16.49], [1.918, 8.62, 16.556], [1.919, 2.892, 16.66], [5.765, 8.634, 16.538], [5.766, 2.883, 16.644], [3.843, 8.628, 18.659], [3.844, 2.881, 18.815], [7.686, 8.628, 18.659], [7.687, 2.881, 18.815], [7.691, 5.743, 18.622], [7.681, 11.54, 18.777], [3.839, 5.743, 18.622], [3.848, 11.54, 18.777], [1.919, 5.762, 20.794], [1.918, 11.528, 20.882], [5.765, 5.76, 20.789], [5.764, 11.527, 20.891], [5.766, 2.878, 21.0], [5.764, 8.636, 20.718], [1.92, 2.877, 21.003], [1.918, 8.641, 20.72]]}}, {"contact_face": "(100)", "contact_strains_percent": [4.4, 4.4], "area_angstrom2": 74.0, "formula": "As20Si89Y22", "electron_barrier_eV": 0.13, "hole_barrier_eV": 0.99, "interface_energy_J_per_m2": 1.31, "rough_electron_barriers_at_the_semiconductors_upper_and_lower_faces_from_the_field_in_its_middle_eV": [0.21, 0.06], "k_mesh": [4, 4, 1], "largest_force_eV_per_angstrom": 0.067, "relaxation_settled": true, "thickest_mixed_layer_angstrom": 0.3, "contact_atoms": 42, "contact_atoms_over_3.6_angstrom_from_the_semiconductors": 28, "structure_from_the_learned_potential": {"lattice_angstrom": [[3.846, 7.693, 0.0], [-7.693, 3.846, 0.0], [1.919, -5.666, 39.435]], "species": ["As", "Y", "Y", "As", "As", "Y", "As", "Y", "Y", "As", "As", "Y", "Y", "Y", "As", "As", "Si", "Si", "Si", "Si", "Y", "Si", "Si", "Si", "Si", "Si", "Si", "Si", "Si", "Si", "Si", "Si", "Si", "Si", "Si", "Si", "Si", "Si", "Si", "Si", "Si", "Si", "Si", "Si", "Si", "Si", "Si", "Si", "Si", "Si", "Si", "Si", "Si", "Si", "Si", "Si", "Si", "Si", "Si", "Si", "Si", "Si", "Si", "Si", "Si", "Si", "Si", "Si", "Si", "Si", "Si", "Si", "Si", "Si", "Si", "Si", "Si", "Si", "Si", "Si", "Si", "Si", "Si", "Si", "Si", "Si", "Si", "Si", "Si", "Si", "Si", "Si", "Si", "Si", "Si", "Si", "Si", "Si", "Si", "Si", "Si", "Si", "Y", "Si", "Si", "Si", "Si", "As", "As", "Y", "Y", "As", "As", "Y", "Y", "As", "Y", "Y", "As", "Y", "Y", "As", "As", "Y", "Y", "Y", "Y", "As", "As", "As", "As"], "cartesian_positions_angstrom": [[-4.1, 6.379, -15.606], [-3.081, 3.498, -15.578], [-1.152, 7.326, -15.569], [-2.126, 10.253, -15.528], [-0.164, 4.461, -15.473], [-4.983, 9.267, -15.502], [1.714, 8.293, -15.482], [0.704, 1.59, -15.47], [-4.027, 6.363, -12.838], [-3.069, 3.562, -12.761], [-1.302, 7.317, -12.763], [-2.054, 10.065, -12.716], [-0.236, 4.525, -12.571], [1.608, 8.377, -12.61], [-4.908, 9.296, -12.49], [-6.98, 5.258, -12.485], [0.044, 2.488, -10.362], [-4.071, 8.884, -10.21], [0.042, 6.208, -10.165], [-0.003, 8.64, -10.173], [-3.673, 3.77, -10.036], [-3.847, 6.522, -9.99], [-2.001, 9.484, -9.057], [-1.816, 1.78, -8.963], [-5.845, 5.866, -8.872], [1.872, 5.719, -8.77], [-1.852, 5.898, -8.787], [-5.77, 3.811, -7.633], [-1.914, 3.808, -7.557], [2.006, 7.662, -7.47], [-1.942, 7.755, -7.392], [1.872, 3.829, -7.388], [0.044, 7.713, -6.123], [-3.857, 3.83, -6.188], [-3.876, 7.7, -6.078], [-7.632, 3.839, -6.133], [-0.047, 3.842, -6.097], [0.0, 9.616, -4.76], [-3.846, 5.77, -4.76], [-3.846, 9.616, -4.76], [0.0, 1.923, -4.76], [0.0, 5.77, -4.76], [1.923, 5.77, -3.4], [-1.923, 1.923, -3.4], [-1.923, 5.77, -3.4], [-1.923, 9.616, -3.4], [-5.77, 5.77, -3.4], [1.923, 7.693, -2.04], [-1.923, 3.846, -2.04], [-1.923, 7.693, -2.04], [-5.77, 3.846, -2.04], [-5.77, 7.693, -2.04], [-3.846, 7.693, -0.68], [-7.693, 3.846, -0.68], [0.0, 3.846, -0.68], [0.0, 7.693, -0.68], [-3.846, 3.846, -0.68], [-3.846, 9.616, 0.68], [0.0, 1.923, 0.68], [0.0, 5.77, 0.68], [0.0, 9.616, 0.68], [-3.846, 5.77, 0.68], [-1.923, 5.77, 2.04], [-1.923, 9.616, 2.04], [-5.77, 5.77, 2.04], [1.923, 5.77, 2.04], [-1.923, 1.923, 2.04], [-1.923, 7.693, 3.4], [-5.77, 3.846, 3.4], [-5.77, 7.693, 3.4], [1.923, 7.693, 3.4], [-1.923, 3.846, 3.4], [0.0, 3.846, 4.76], [0.0, 7.693, 4.76], [-3.846, 3.846, 4.76], [-3.846, 7.693, 4.76], [-3.846, 11.539, 4.76], [-0.011, 5.764, 6.112], [-0.008, 9.614, 6.124], [-3.842, 5.773, 6.108], [-3.834, 9.612, 6.139], [-0.01, 1.928, 6.134], [1.908, 5.734, 7.466], [-5.752, 5.779, 7.468], [-1.929, 5.764, 7.476], [-1.948, 1.963, 7.498], [-1.906, 9.586, 7.523], [1.871, 7.678, 8.762], [-5.676, 3.862, 8.812], [1.906, 3.829, 8.876], [-1.886, 3.896, 8.892], [-1.995, 7.631, 8.892], [-7.687, 3.846, 9.972], [-0.028, 7.579, 10.185], [-3.787, 3.978, 10.282], [0.029, 3.841, 10.295], [-3.929, 7.617, 10.331], [-3.785, 1.928, 11.413], [-3.816, 9.733, 11.427], [-0.093, 1.782, 11.457], [0.048, 5.691, 11.771], [-3.9, 5.758, 11.945], [-1.814, 7.619, 12.639], [-1.888, 10.362, 12.632], [-1.965, 1.259, 12.726], [2.058, 6.446, 12.786], [-6.015, 5.041, 12.856], [2.572, 5.546, 15.036], [0.82, 1.698, 15.131], [-0.327, 4.617, 15.22], [-4.049, 6.316, 15.299], [-3.121, 3.598, 15.336], [-1.24, 7.427, 15.37], [1.625, 8.451, 15.422], [-2.086, 10.344, 15.455], [-0.2, 4.556, 18.086], [2.628, 5.551, 18.118], [0.792, 1.679, 18.141], [-4.077, 6.526, 18.139], [-3.088, 3.612, 18.189], [-1.207, 7.437, 18.216], [1.732, 8.422, 18.202], [-2.169, 10.325, 18.238], [-2.133, 10.33, 21.084], [1.705, 8.41, 21.027], [-4.064, 6.492, 21.04], [-0.215, 4.568, 21.019], [2.665, 5.527, 20.992], [-1.192, 7.446, 21.074], [0.75, 1.687, 20.995], [-3.096, 3.618, 21.067]]}, "structure_relaxed_in_r2scan": {"lattice_angstrom": [[3.846, 7.693, 0.0], [-7.693, 3.846, 0.0], [1.914, -5.659, 39.452]], "species": ["As", "Y", "Y", "As", "As", "Y", "As", "Y", "Y", "As", "As", "Y", "Y", "Y", "As", "As", "Si", "Si", "Si", "Si", "Y", "Si", "Si", "Si", "Si", "Si", "Si", "Si", "Si", "Si", "Si", "Si", "Si", "Si", "Si", "Si", "Si", "Si", "Si", "Si", "Si", "Si", "Si", "Si", "Si", "Si", "Si", "Si", "Si", "Si", "Si", "Si", "Si", "Si", "Si", "Si", "Si", "Si", "Si", "Si", "Si", "Si", "Si", "Si", "Si", "Si", "Si", "Si", "Si", "Si", "Si", "Si", "Si", "Si", "Si", "Si", "Si", "Si", "Si", "Si", "Si", "Si", "Si", "Si", "Si", "Si", "Si", "Si", "Si", "Si", "Si", "Si", "Si", "Si", "Si", "Si", "Si", "Si", "Si", "Si", "Si", "Si", "Y", "Si", "Si", "Si", "Si", "As", "As", "Y", "Y", "As", "As", "Y", "Y", "As", "Y", "Y", "As", "Y", "Y", "As", "As", "Y", "Y", "Y", "Y", "As", "As", "As", "As"], "cartesian_positions_angstrom": [[-4.101, 6.379, -15.599], [-3.1, 3.506, -15.597], [-1.142, 7.334, -15.576], [-2.138, 10.252, -15.53], [-0.164, 4.466, -15.473], [-5.001, 9.264, -15.548], [1.714, 8.293, -15.49], [0.715, 1.597, -15.497], [-4.004, 6.394, -12.842], [-3.084, 3.567, -12.755], [-1.284, 7.328, -12.747], [-2.059, 10.073, -12.73], [-0.238, 4.521, -12.568], [1.579, 8.351, -12.647], [-4.917, 9.285, -12.469], [-7.004, 5.28, -12.456], [0.04, 2.487, -10.342], [-4.069, 8.87, -10.201], [0.027, 6.184, -10.152], [0.015, 8.614, -10.172], [-3.632, 3.753, -10.053], [-3.86, 6.519, -9.974], [-1.968, 9.479, -9.052], [-1.82, 1.774, -8.943], [-5.849, 5.865, -8.856], [1.864, 5.703, -8.764], [-1.866, 5.888, -8.772], [-5.773, 3.81, -7.624], [-1.912, 3.801, -7.532], [2.008, 7.649, -7.469], [-1.943, 7.754, -7.397], [1.878, 3.826, -7.379], [0.042, 7.712, -6.125], [-3.858, 3.832, -6.179], [-3.87, 7.697, -6.076], [-7.635, 3.835, -6.129], [-0.041, 3.845, -6.094], [0.0, 9.616, -4.76], [-3.846, 5.77, -4.76], [-3.846, 9.616, -4.76], [0.0, 1.923, -4.76], [0.0, 5.77, -4.76], [1.923, 5.77, -3.4], [-1.923, 1.923, -3.4], [-1.923, 5.77, -3.4], [-1.923, 9.616, -3.4], [-5.77, 5.77, -3.4], [1.923, 7.693, -2.04], [-1.923, 3.846, -2.04], [-1.923, 7.693, -2.04], [-5.77, 3.846, -2.04], [-5.77, 7.693, -2.04], [-3.846, 7.693, -0.68], [-7.693, 3.846, -0.68], [0.0, 3.846, -0.68], [0.0, 7.693, -0.68], [-3.846, 3.846, -0.68], [-3.846, 9.616, 0.68], [0.0, 1.923, 0.68], [0.0, 5.77, 0.68], [0.0, 9.616, 0.68], [-3.846, 5.77, 0.68], [-1.923, 5.77, 2.04], [-1.923, 9.616, 2.04], [-5.77, 5.77, 2.04], [1.923, 5.77, 2.04], [-1.923, 1.923, 2.04], [-1.923, 7.693, 3.4], [-5.77, 3.846, 3.4], [-5.77, 7.693, 3.4], [1.923, 7.693, 3.4], [-1.923, 3.846, 3.4], [0.0, 3.846, 4.76], [0.0, 7.693, 4.76], [-3.846, 3.846, 4.76], [-3.846, 7.693, 4.76], [-3.846, 11.539, 4.76], [-0.01, 5.766, 6.11], [-0.009, 9.613, 6.12], [-3.841, 5.77, 6.107], [-3.834, 9.614, 6.138], [-0.008, 1.928, 6.134], [1.907, 5.742, 7.464], [-5.75, 5.78, 7.468], [-1.928, 5.765, 7.474], [-1.949, 1.969, 7.493], [-1.905, 9.585, 7.52], [1.871, 7.69, 8.759], [-5.669, 3.861, 8.808], [1.9, 3.836, 8.87], [-1.89, 3.896, 8.892], [-1.984, 7.632, 8.892], [-7.682, 3.85, 9.962], [-0.016, 7.582, 10.183], [-3.787, 3.968, 10.282], [0.026, 3.849, 10.291], [-3.934, 7.617, 10.313], [-3.786, 1.924, 11.426], [-3.809, 9.738, 11.413], [-0.092, 1.783, 11.446], [0.062, 5.698, 11.757], [-3.904, 5.757, 11.916], [-1.805, 7.617, 12.624], [-1.892, 10.375, 12.624], [-1.958, 1.255, 12.712], [2.069, 6.455, 12.768], [-6.012, 5.041, 12.848], [2.596, 5.546, 15.013], [0.797, 1.694, 15.113], [-0.326, 4.615, 15.253], [-4.057, 6.331, 15.317], [-3.112, 3.613, 15.299], [-1.242, 7.429, 15.344], [1.625, 8.442, 15.421], [-2.065, 10.363, 15.46], [-0.208, 4.559, 18.096], [2.63, 5.554, 18.148], [0.774, 1.684, 18.17], [-4.088, 6.525, 18.144], [-3.092, 3.608, 18.188], [-1.214, 7.452, 18.226], [1.727, 8.424, 18.201], [-2.172, 10.33, 18.235], [-2.136, 10.334, 21.091], [1.705, 8.421, 21.032], [-4.071, 6.496, 21.038], [-0.221, 4.577, 21.028], [2.662, 5.532, 21.005], [-1.198, 7.449, 21.082], [0.745, 1.693, 21.016], [-3.097, 3.624, 21.061]]}}], "notes_on_the_results": {"notes": ["the chemical potentials given are in the middle of the range that the two crystals allow; the search could add or remove atoms at those, as if from a reservoir, and the interface energy includes what that gained; had the two crystals been their only source, with pure elements left over, the same cells would give about 1.9 J/m², or less if those elements reacted in turn", "at electron barriers under 0.11 eV the Fermi level is inside r²SCAN's own conduction band, whose electrons may hold the barrier up"]}, "run_times": ["structure search with the learned potential PET-MAD, 5 runs (104 to 164 atoms): 333 to 610 s each on 16 vCPUs (AMD EPYC, Intel Xeon).", "r²SCAN relaxation in our DFT code, 2 runs (131 to 162 atoms): 69 to 107 s each on 16 vCPUs (AMD EPYC).", "r²SCAN single point in our DFT code (162 atoms): 303 s on 16 vCPUs (AMD EPYC).", "r²SCAN single point in our DFT code (131 atoms): 125 s on 16 vCPUs (Intel Xeon)."]}